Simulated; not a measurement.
{"step": "BH2OC(CH3)(CHC(CH3)(O))* → BHOC(CH3)(CHC(CH3)(O))* + H*", "face": "Rh(211)", "about": "Part of a network of reactions for the thermal atomic layer deposition of Rh on itself. The slab was cut from the crystal at rev-vdW-DF2's lattice (a = 3.811 Å), and is 8.4 Å thick, with its lowest 50% of atoms held. It has (111) terraces three atoms wide, between (100) steps. In rev-vdW-DF2's tests of this slab with Cl, CO and an adatom, a finer k-mesh than the energies' moved an energy of adsorption by up to 0.02 eV (1.3%), a wider cell (where the site was the same) by 0.006 eV (0.4%), and more held layers by 0.03 eV (1.7%), where the percentages are of those energies' mean size. The clean slab has no moment in rev-vdW-DF2, but r²SCAN+rVV10 has a magnetic state that is 2 meV an atom lower, which isn't used.", "method": "Plane-wave PAW DFT in our DFT code. rev-vdW-DF2 made the structures and vibrations, from starts that learned potentials proposed, and r²SCAN+rVV10, optB88-vdW and RPBE are single points on those structures. optB88-vdW is close kin to rev-vdW-DF2, so their agreement shows little, and RPBE has no dispersion, so it binds large fragments too weakly. A star marks what is adsorbed. Each fragment is alone in its cell on a clean face, where a film that grows is crowded and rough. Energies are electronic, with no zero-point energy unless they say so. The slab is Rh72, with its lowest 36 atoms held, in a cell of 1.07 nm² by 25 Å, with a dipole correction. Its k-mesh is 2×2 shifted for structures and 3×3 for energies, which are extrapolated from a Gaussian smearing of 0.2 eV. Each energy had a search for lower electronic states. rev-vdW-DF2's also tested for a magnet, and the other methods have spin only where it found one. Wavenumbers are with the slab held still, so by the reduced mass the stretch of a bond to one of its atoms is too low, by up to about half where that atom is much the lighter. Reactants and products are each at their lowest found, and apart, from runs that aren't among those timed here. Free molecules and solids were relaxed in rev-vdW-DF2 too, in cells and meshes of their own, and each method has one cutoff for them and the slab. Atoms count as bonded within 1.22 times the sum of their covalent radii plus 0.1 Å, and hollows of different stacking aren't told apart.", "search": "The learned potential PET-MAD began 18 scans and 40 guesses with the bonds half made, and refined the lowest, which it also tried at 24 other places. Another learned potential climbed from 32 copies of the lowest tops. DFT tried 3 of the lowest paths, and a lower one may exist. Moves between sites and conformers are taken to be faster than the step. One calculator jumped between all these structures, which is the likely cause of any warning on its trajectory's energy.", "known_errors": ["Against 15 barriers of small molecules on Ru, Rh, Ir and NiAl, derived from measurements (three are those of functionals that match molecular beams, one of them RPBE), the mean absolute error was 0.41 eV (46% of the mean size) in rev-vdW-DF2, 0.50 (55%) in r²SCAN+rVV10, 0.35 (39%) in optB88-vdW and 0.16 (18%) in RPBE. On average rev-vdW-DF2 put the 7 from the gas 0.56 eV (77%) too low, the 5 splittings on the surface 0.29 eV (31%) too low and the 3 recombinations 0.28 eV (22%) too high. In rev-vdW-DF2, 29 differences between them of over 0.2 eV (0.87 on average) were 58% off, and 86% had the right sign. So rev-vdW-DF2 missed our pass mark (0.2 eV and 25%, with differences under 50% off and 85% right in sign). RPBE met it. Trends between faces are barely tested. No measured case had a halogen, a precursor or a large ligand, or was on Mo or a silicide.", "A random 162 steps were searched again on PET-MAD alone, about three times as hard and from another seed. In rev-vdW-DF2 its top was over 0.1 eV lower (about 14% of a typical barrier) in 24, and that much higher in 11. Only 10 of the lower ones were converged saddles that lead to the products, and those were at most 0.5 eV lower.", "As a test of the program alone, VASP made r²SCAN+rVV10 single points on the same structures for 1099 steps of smaller fragments without spin. Its barriers differed from our DFT code's by a mean 0.004 eV (0.6% of their mean size), and by at most 0.03."], "outcome": "The top is a saddle that was converged on DFT's forces, with a negative curvature along its mode. DFT relaxations from its two sides gave the structures before and after it. Those could stop at 0.05 eV/Å, so either may be a shelf and no true minimum.", "top_above_the_reactants_eV": {"rev-vdW-DF2": 0.28, "r²SCAN+rVV10": 0.28, "optB88-vdW": 0.24, "RPBE": 0.26, "range": "0.04 eV, 15% of their mean size (0.04 eV without RPBE)"}, "top_above_the_free_molecule_eV": {"rev-vdW-DF2": -2.31, "r²SCAN+rVV10": -2.94, "optB88-vdW": -2.2, "RPBE": -0.21, "range": "2.73 eV, 143% of their mean size (0.74 eV without RPBE)", "signs": "agree"}, "reaction_energy_eV": {"rev-vdW-DF2": -0.24, "r²SCAN+rVV10": -0.24, "optB88-vdW": -0.18, "RPBE": -0.39, "range": "0.21 eV, 80% of their mean size (0.06 eV without RPBE)", "signs": "agree"}, "rates": {"about": "By transition-state theory, at kT/h over the highest in free energy of the top and the two sides, with no tunnelling, diffusion or count of equivalent paths. Where two fragments meet, a constant is per site, and is to be multiplied by both coverages. The adsorbate's atoms vibrate harmonically on a rigid slab, with imaginary modes and those under 50 cm⁻¹ raised to that, which understates the entropy of what is loosely bound.", "°C": [200, 300, 400], "forward": {"rev-vdW-DF2_zero_point_change_to_the_top_eV": -0.04, "rev-vdW-DF2_prefactor_over_the_top_at_300_°C_per_s": "1.1e+13", "log10_rate_constant_per_s": {"rev-vdW-DF2": [10.4, 10.9, 11.2], "r²SCAN+rVV10": [10.4, 10.9, 11.2], "optB88-vdW": [10.8, 11.3, 11.6], "RPBE": [10.7, 11.1, 11.4], "range": [0.4, 0.4, 0.4], "range_without_RPBE": [0.4, 0.4, 0.4]}}, "backward": {"rev-vdW-DF2_zero_point_change_to_the_top_eV": 0.05, "rev-vdW-DF2_prefactor_over_the_top_at_300_°C_per_s": "2.5e+12", "log10_rate_constant_per_s": {"rev-vdW-DF2": [6.3, 7.4, 8.1], "r²SCAN+rVV10": [6.3, 7.4, 8.1], "optB88-vdW": [7.4, 8.3, 8.9], "RPBE": [5.0, 6.3, 7.2], "range": [2.4, 2.0, 1.7], "range_without_RPBE": [1.1, 0.9, 0.8]}}, "from_the_gas": {"about": "Of an ideal gas that is trapped at every collision, and then either leaves or takes this step, on 15 sites a nm².", "collisions_per_site_and_s_at_10_Pa": [7600.0, 6900.0, 6400.0], "log10_chance_per_collision": {"rev-vdW-DF2": [0.0, 0.0, 0.0], "r²SCAN+rVV10": [0.0, 0.0, 0.0], "optB88-vdW": [0.0, 0.0, 0.0], "RPBE": [-2.1, -2.7, -3.1], "range": [2.1, 2.7, 3.1], "range_without_RPBE": [0.0, 0.0, 0.0]}}}, "in_rev-vdW-DF2": {"apart": {"BH2OC(CH3)(CHC(CH3)(O))*": "B to 2 Rh; H to 1 Rh (×2); C to 1 Rh (×3); O to 2 Rh", "BHOC(CH3)(CHC(CH3)(O))*": "B to 3 Rh; H to 2 Rh; C to 1 Rh (×3); O to 1 Rh", "H*": "H to 2 Rh"}, "along_the_path": {"before": {"eV_against_the_top_on_the_structures_mesh": 0.0, "parting_B1–H2_Å": 1.52, "bonded": "B to 3 Rh; H to 1 Rh (×2); C to 1 Rh (×2); O to 2 Rh"}, "top": {"eV_against_the_top_on_the_structures_mesh": 0.0, "parting_B1–H2_Å": 1.68, "bonded": "B to 3 Rh; H to 1 Rh (×2); C to 1 Rh (×2); O to 2 Rh"}, "after": {"eV_against_the_top_on_the_structures_mesh": -0.3, "parting_B1–H2_Å": 3.16, "bonded": "B to 3 Rh; H to 2 Rh; H to 1 Rh; C to 1 Rh (×2); O to 2 Rh"}}, "at_the_top": {"bonds_to_the_slab_Å": {"B1–Rh(s)": [2.07, 2.08, 2.43], "H2–Rh(s)": [1.62], "H3–Rh(s)": [1.69], "C5–Rh(s)": [2.15], "C10–Rh(s)": [2.23], "O17–Rh(s)": [2.21, 2.27]}, "own_bonds_Å": {"B1–H3": 1.43, "B1–O4": 1.38, "O4–C5": 1.45, "C5–C6": 1.51, "C5–C10": 1.5, "C10–C12": 1.44, "C12–C13": 1.51, "C12–O17": 1.3}, "bader_charge_e": -0.35, "bader_charges_e": {"B1": 1.21, "O4": -1.28, "C5": 0.36, "C6": 0.02, "C10": -0.1, "C12": 0.71, "C13": 0.01, "O17": -1.1}, "work_function_eV": {"clean": 5.15, "with_it": 4.79}, "d_band_centre_of_the_bonded_atoms_when_clean_eV": -1.68, "largest_move_of_a_slab_atom_Å": 0.23, "wavenumbers_cm-1": "232i 95 121 129 137 152 194 204 217 234 275 284 338 361 414 458 471 493 549 563 589 608 746 802 869 923 975 981 994 1030 1051 1138 1193 1209 1320 1324 1338 1370 1386 1401 1406 1416 1688 1863 2840 2914 2928 2975 3004 3009 3021", "structure_Å": "B1 0.00 0.00 1.38; H2 1.66 -0.04 1.67; H3 -0.33 1.34 1.74; O4 -0.57 -0.89 2.25; C5 -0.96 -2.04 1.46; C6 -2.30 -2.47 2.00; H7 -2.72 -3.34 1.45; H8 -3.02 -1.64 1.95; H9 -2.18 -2.77 3.06; C10 0.18 -3.02 1.44; H11 1.04 -2.61 1.98; C12 0.13 -4.45 1.59; C13 1.31 -5.13 2.22; H14 2.22 -4.51 2.16; H15 1.51 -6.10 1.76; H16 1.07 -5.30 3.29; O17 -0.89 -5.23 1.35; Rh(s) -0.95 -1.20 -0.52; Rh(s) -0.59 1.49 0.08; Rh(s) 1.59 -0.26 0.06; Rh(s) 1.13 -2.86 -0.57; Rh(s) -2.65 -5.33 0.03; Rh(s) -0.56 -7.06 0.04"}}, "notes": ["No barrier was sought between the gas and its adsorbed state."], "run_times": ["a search for a fragment's poses with the learned potential PET-MAD (89 atoms): 1,033 s on 16 vCPUs (AMD EPYC).", "a search for a step's saddles with the learned potential PET-MAD (89 atoms): 506 s on 16 vCPUs (AMD EPYC).", "rev-vdW-DF2 search for a saddle and its ends in our DFT code, with the learned potential PET-MAD choosing the steps (89 atoms): 1,762 s on 16 vCPUs (Intel Xeon).", "rev-vdW-DF2 relaxation of a slab in our DFT code (72 atoms): 34 s on 16 vCPUs (AMD EPYC).", "rev-vdW-DF2 single point on a slab in our DFT code, with a search for lower electronic states, 3 runs (72 to 89 atoms): 25 to 953 s each on 16 vCPUs (AMD EPYC, Intel Xeon).", "r²SCAN+rVV10 single point on a slab in our DFT code, with a search for lower electronic states, 2 runs (72 to 89 atoms): 122 to 514 s each on 16 vCPUs (AMD EPYC).", "optB88-vdW single point on a slab in our DFT code, with a search for lower electronic states, 2 runs (72 to 89 atoms): 38 to 53 s each on 16 vCPUs (AMD EPYC).", "RPBE single point on a slab in our DFT code, with a search for lower electronic states, 2 runs (72 to 89 atoms): 29 to 125 s each on 16 vCPUs (AMD EPYC, Intel Xeon).", "searches for saddles and their ends with a learned potential, and not DFT (89 atoms): 36 s on one shared H100.", "rev-vdW-DF2 force constants of an adsorbate by finite differences in our DFT code, 3 runs (89 atoms): 668 to 792 s each on 16 vCPUs (AMD EPYC, Intel Xeon)."]}